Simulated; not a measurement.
{"formula": "Cu2Fe3Sb(PO4)6", "space_group": "P1", "property": "magnetic ground state among collinear orders", "method": {"name": "r²SCAN+U (U = 2.5 eV on Fe)", "program": "dft", "known_error": "On oxides and halides with a U in our tests, it told rightly whether a magnet has a net moment or is an antiferromagnet in 158 of 184, missed measured ordered moments by 0.3 μB on average, and gave an order to 10 of 11 that really have none. Its competing phases and elements may have used any of our builds. Put on one zero, their energies agreed within 0.13 meV per atom in nine of ten, but about one magnetic run in fifty ended in another state."}, "notes": ["The moments are spins alone, and a site's is that within a sphere whose radius is about 0.4 of its atom's shortest bond.", "A label such as Cu2 counts that element's sites, in the structure's order.", "The values with spin–orbit coupling rest on a further run, with no atom moved and the spins started along c. All the others leave it out.", "r²SCAN binds monovalent Cu in oxides too weakly against divalent Cu and the metal, by about 0.1 eV for each Cu atom in our test against measurement. So it makes Cu₂O unstable against CuO and Cu, though the real one is stable."], "caution": "Some of these results are doubtful; see the notes after them.", "values": {"magnetic_order": "ferrimagnetic", "kind_of_order_is_decided_in_this_method": false, "net_moment_μB_per_formula_unit": 5.0, "magnetisation_T": 0.13, "site_moments_μB": {"Cu2": 0.72, "Cu1": -0.73, "Fe2": -4.0, "Fe3": 4.02, "Fe1": 4.01, "O1": 0.03, "O18": 0.05, "O17": 0.08, "O10": 0.07, "O16": 0.08, "O19": 0.07, "O4": -0.07, "O12": -0.07, "O14": -0.07, "O9": 0.07, "O6": 0.07, "O13": 0.07, "O8": 0.07, "O5": -0.06}, "with_spin_orbit": {"sizes_of_spin_moments_μB": {"Cu": 0.72, "Fe": 4.01}, "net_spin_moment_μB_per_formula_unit": 5.0}, "without_it_on_the_same_k_points": {"sizes_of_spin_moments_μB": {"Cu": 0.72, "Fe": 4.01}, "net_spin_moment_μB_per_formula_unit": 5.0}, "list_of_orders_from_another_structure_or_filling": [{"order": "the ground state's order (spins opposed in all of the Cu2–Fe2 pairs at 2.90 Å, all of the Cu1–Fe1 pairs at 2.96 Å, all of the Fe2–Fe3 pairs at 4.35 Å and none of the Cu2–Fe3 pairs at 4.93 Å)", "energy_meV_per_magnetic_atom": -14.1}, {"order": "spins opposed in none of the Cu2–Fe2 pairs at 2.90 Å, all of the Cu1–Fe1 pairs at 2.96 Å, all of the Fe2–Fe3 pairs at 4.35 Å and all of the Cu2–Fe3 pairs at 4.93 Å", "energy_meV_per_magnetic_atom": -14.0}, {"order": "spins opposed in all of the Cu2–Fe2 pairs at 2.90 Å, none of the Cu1–Fe1 pairs at 2.96 Å, none of the Fe2–Fe3 pairs at 4.35 Å and all of the Cu2–Fe3 pairs at 4.93 Å", "energy_meV_per_magnetic_atom": -12.2}, {"order": "Cu opposed to Fe (spins opposed in all of the Cu2–Fe2 pairs at 2.90 Å, all of the Cu1–Fe1 pairs at 2.96 Å, none of the Fe2–Fe3 pairs at 4.35 Å and all of the Cu2–Fe3 pairs at 4.93 Å)", "energy_meV_per_magnetic_atom": -8.3}, {"order": "parallel spins", "energy_meV_per_magnetic_atom": 0}]}, "structure": {"cell": {"a": 8.321, "b": 8.374, "c": 8.571, "alpha": 92.46, "beta": 117.94, "gamma": 118.37}, "sites": [["Cu", "1a", 0, 0, 0], ["Cu", "1a", 0.0047, 0.4912, 0.5003], ["Fe", "1a", 0.2905, 0.8605, 0.1511], ["Fe", "1a", 0.2949, 0.3611, 0.6545], ["Fe", "1a", 0.7089, 0.141, 0.8483], ["Sb", "1a", 0.713, 0.6403, 0.3528], ["P", "1a", 0.2037, 0.9616, 0.7517], ["P", "1a", 0.2087, 0.4429, 0.968], ["P", "1a", 0.4749, 0.7485, 0.5356], ["P", "1a", 0.5223, 0.2523, 0.4693], ["P", "1a", 0.7893, 0.5584, 0.0297], ["P", "1a", 0.7929, 0.0475, 0.2457], ["O", "1a", 0.0206, 0.7578, 0.5825], ["O", "1a", 0.0323, 0.2429, 0.9484], ["O", "1a", 0.1653, 0.9436, 0.911], ["O", "1a", 0.172, 0.1128, 0.6818], ["O", "1a", 0.179, 0.4399, 0.7783], ["O", "1a", 0.204, 0.6072, 0.0385], ["O", "1a", 0.2975, 0.582, 0.5535], ["O", "1a", 0.3404, 0.1011, 0.275], ["O", "1a", 0.3608, 0.8156, 0.3888], ["O", "1a", 0.4188, 0.9917, 0.8048], ["O", "1a", 0.4281, 0.4669, 0.118], ["O", "1a", 0.4288, 0.3353, 0.5332], ["O", "1a", 0.5696, 0.0035, 0.1798], ["O", "1a", 0.574, 0.5312, 0.8926], ["O", "1a", 0.5836, 0.6703, 0.4776], ["O", "1a", 0.6554, 0.1955, 0.6152], ["O", "1a", 0.6633, 0.901, 0.7281], ["O", "1a", 0.7044, 0.4189, 0.442], ["O", "1a", 0.8038, 0.3931, 0.9798], ["O", "1a", 0.8172, 0.8855, 0.3135], ["O", "1a", 0.8314, 0.0523, 0.0867], ["O", "1a", 0.8319, 0.5707, 0.232], ["O", "1a", 0.9688, 0.2399, 0.4123], ["O", "1a", 0.9719, 0.7582, 0.0557]], "relaxed_in": "r²SCAN+U (U = 2.5 eV on Fe)", "starting_structure": "a calculated one from the Materials Project"}, "ground_state": {"method": "r²SCAN+U", "program": "dft", "energy_above_hull_meV_per_atom": 43}, "notes_on_the_results": {"notes": ["By their coarse meshes of k-points, the list's energies can be several meV off.", "The runs in the list of orders had another structure, spin state or filling of the orbitals than the ground state, so their energies don't measure the coupling of its spins.", "The crystal's relaxation began in space group R3 with 36 atoms in the primitive cell, and didn't keep that symmetry.", "The magnetic order is undecided, since the lowest states are too close to rank with confidence. One of them has a net moment of 3.0 μB per formula unit, and the values are for another. Spins are opposed in all of the Cu2–Fe2 pairs at 2.90 Å and in all of the Cu1–Fe1 pairs at 2.96 Å.", "This is the lowest state found from 58 collinear starts. The list's distances and energies, per Cu or Fe atom, are from rougher runs with fewer k-points, on one structure close to the final one. With the two compared states relaxed and with the full k-points, this state lies 13.8 meV per Cu or Fe atom below parallel spins. The list leaves out further states, from −10.2 up.", "The starting structure's symmetry leaves electrons in a partly filled degenerate level, so strains that split it were tried too, and led to this state.", "Parallel spins gain 99 meV per Cu or Fe atom on leaving the crystal's symmetry, under which the electrons share a degenerate level's orbitals equally. That comes from filling some of those orbitals rather than others, together with the distortion, and mostly from the filling if the atoms hardly move. The comparison of the orders allows for it.", "The crystal has moments on Cu, which has no U, and in our tests on such compounds the gap in r²SCAN+U was typically a third of HSE06's."]}}